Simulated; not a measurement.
{"formula": "ZnAl2Te4", "space_group": "I-4", "property": "Seebeck coefficient against doping and temperature", "of": {"carriers": "electrons"}, "method": {"name": "Boltzmann equation at a constant relaxation time, on r²SCAN's bands with spin–orbit coupling and without rVV10", "program": "The DFT code and BoltzTraP2 26.3.1"}, "notes": ["BoltzTraP2 interpolated the bands from 255 k-points that symmetry leaves distinct, and misses further points near the edges by about 2 meV.", "Each mass is that of one parabolic band with as many electrons and the same conductivity or Seebeck coefficient.", "The values without an axis are for grains of all orientations side by side.", "While one sign of carrier conducts, the coefficient depends on how the relaxation time changes with energy, and not on its length. The second set of values has scattering in proportion to the density of states, which in doped crystals missed measurements by more, nearly always falling short, and sometimes had the wrong sign.", "Doping only moves the Fermi level in the static crystal's bands, which is crude at 10²¹ per cm³. Phonon drag and polarons are left out, and whether the crystal can be so doped or so heated isn't calculated.", "The remaining notes are on the crystal's structure and ground state.", "The gap in r²SCAN+rVV10 is typically 20 to 30% too narrow, by our tests.", "With spin–orbit coupling a gap in r²SCAN+rVV10 is usually too narrow, so it needn't be nearer the real one than the gap without."], "caution": "Some of these results are doubtful; see the notes after them.", "values": {"net_doping_per_cm3": [1e+18, 1e+19, 1e+20, 1e+21], "seebeck_coefficient_microvolt_per_K": {"300 K": [-391, -211, -112, -44], "600 K": [-547, -355, -194, -85], "900 K": [-637, -441, -259, -119]}, "seebeck_coefficient_with_scattering_by_density_of_states_microvolt_per_K": {"300 K": [-314, -132, -38, -10], "600 K": [-424, -233, -89, -26], "900 K": [-505, -310, -141, -45]}, "seebeck_coefficient_by_axis_microvolt_per_K": {"a": {"300 K": [-399, -221, -125, -48], "600 K": [-566, -374, -209, -91], "900 K": [-655, -459, -274, -126]}, "c": {"300 K": [-382, -200, -93, -34], "600 K": [-519, -327, -168, -69], "900 K": [-604, -408, -229, -100]}}, "conductivity_over_relaxation_time_1e18_per_ohm_m_s": {"300 K": [0.068, 0.66, 6.4, 56], "600 K": [0.064, 0.64, 6.3, 55], "900 K": [0.061, 0.61, 6.0, 53]}, "conductivity_over_relaxation_time_by_axis_1e18_per_ohm_m_s": {"a": {"300 K": [0.053, 0.52, 5.8, 61], "600 K": [0.056, 0.57, 6.0, 60], "900 K": [0.059, 0.59, 6.0, 59]}, "c": {"300 K": [0.098, 0.94, 7.6, 46], "600 K": [0.08, 0.78, 6.8, 45], "900 K": [0.066, 0.65, 6.0, 42]}}, "undoped_seebeck_coefficient_microvolt_per_K": {"900 K": -321}, "undoped_seebeck_coefficient_with_scattering_by_density_of_states_microvolt_per_K": {"900 K": -623}, "undoped_seebeck_coefficient_by_axis_microvolt_per_K": {"a": {"900 K": -307}, "c": {"900 K": -345}}, "undoped_conductivity_over_relaxation_time_1e18_per_ohm_m_s": {"900 K": 7.5e-05}, "undoped_conductivity_over_relaxation_time_by_axis_1e18_per_ohm_m_s": {"a": {"900 K": 7.3e-05}, "c": {"900 K": 8e-05}}, "undoped_carriers_of_each_sign_per_cm3": {"900 K": 800000000000000.0}, "fermi_level_above_the_conduction_band_bottom_eV": {"300 K": [-0.05, 0.02, 0.14, 0.38], "600 K": [-0.17, -0.04, 0.11, 0.36], "900 K": [-0.32, -0.14, 0.05, 0.34]}, "conductivity_mass_in_electron_masses": {"300 K": [0.41, 0.43, 0.44, 0.5], "600 K": [0.44, 0.44, 0.45, 0.51], "900 K": [0.46, 0.46, 0.47, 0.53]}, "seebeck_mass_in_electron_masses": {"300 K": [0.45, 0.49, 0.89, 1.5], "600 K": [0.76, 0.79, 0.98, 1.5], "900 K": [1.0, 1.0, 1.1, 1.5]}, "highest_power_factor_over_relaxation_time_1e10_W_per_m_K2_s": {"300 K": 11, "600 K": 40, "900 K": 76}, "doping_at_that_power_factor_per_cm3": {"300 K": 1e+21, "600 K": 1e+21, "900 K": 1e+21}, "seebeck_coefficient_at_that_power_factor_microvolt_per_K": {"300 K": -44, "600 K": -85, "900 K": -119}, "with_a_coefficient_of_at_least_100_microvolt_per_K": {"highest_power_factor_over_relaxation_time_1e10_W_per_m_K2_s": {"300 K": 8.8, "600 K": 37}, "doping_at_that_power_factor_per_cm3": {"300 K": 1e+20, "600 K": 6e+20}, "seebeck_coefficient_at_that_power_factor_microvolt_per_K": {"300 K": -100, "600 K": -101}}, "gap_of_these_bands_eV": 1.81}, "structure": {"cell": {"a": 6, "c": 11.829}, "sites": [["Zn", "2a", 0, 0, 0], ["Al", "2b", 0, 0, 0.5], ["Al", "2c", 0, 0.5, 0.25], ["Te", "8g", 0.2349, 0.2617, 0.6328]], "relaxed_in": "r²SCAN+rVV10", "starting_structure": "a calculated one from the Materials Project"}, "ground_state": {"method": "r²SCAN+rVV10", "program": "dft", "energy_above_hull_meV_per_atom": 0, "magnetic_order": "none"}, "notes_on_the_results": {"notes": ["The bands have a gap of 1.81 eV, against a gap of 2.08 eV without spin–orbit coupling.", "Within 0.3 eV of their bottom, the conduction bands have minima at the zone-boundary point k = (0, 0, 1) (one valley), at the zone-boundary point k = (0.5, 0.5, 0) (2 valleys, 0.11 eV higher), at Γ (one valley, 0.14 eV higher) and at the zone-boundary point k = (0, 0, 1) (one valley, with one spin, 0.29 eV higher). Here k is in the reciprocal axes of the conventional cell. Valleys with a barrier of under 15 meV between them count as one. Where the coupling parts the spins, a valley that is named for a point may lie beside it.", "The undoped values hang on the gap, and the coefficient above all on the assumption that electrons and holes have the same relaxation time. At 900 K they hold only for a perfect crystal, since a real one's defects can outnumber so few carriers. At 900 K the coefficient can be tens of μV/K off, since the sums count no state over 18 kT from the Fermi level. At 300 and 600 K the gap is too wide for the sums to give them.", "The highest power factor is sought among the dopings of 10¹⁷ to 10²¹ per cm³ that give the coefficient the carriers' own sign, and leave the Fermi level within 0.5 eV of the gap. At 300, 600 and 900 K it is still rising at one of those limits. At 300 and 600 K its coefficient is under 100 μV/K in size, so the carriers' own conduction of heat would leave a poor thermoelectric."], "on_the_method": {"known_error": "In our only tests with gaps over 1 eV in r²SCAN, on three oxides and TiCoSb, whose gaps reach 2.2 eV, it fell short of all 14 measured coefficients, typically by a third."}}, "run_times": {"this_property": ["r²SCAN single point, 2 runs (7 atoms): 8 s (4×4×4 k-mesh) and 13 s (200 k-points) on 4 vCPUs (AMD EPYC).", "r²SCAN single point with band energies, 2 runs (7 atoms, 4×4×4 k-mesh): 14 s (bands at 41 k-points) and 15 s (bands at 62 k-points) on 4 vCPUs (AMD EPYC).", "r²SCAN+SOC single point with band energies, 3 runs (7 atoms, 4×4×4 k-mesh): from 14 s (bands at 34 k-points) to 45 s (bands at 113 k-points) on 16 vCPUs (AMD EPYC), summing to 93 s.", "BoltzTraP2, band interpolation and Boltzmann transport (7 atoms, 18 bands, 255 irreducible k-points): 7 s on 4 vCPUs (AMD EPYC).", "BoltzTraP2, band interpolation and search for valleys (7 atoms, 18 bands, 255 irreducible k-points): 3 s on 4 vCPUs (AMD EPYC).", "Together these used 29 vCPU-minutes."]}}